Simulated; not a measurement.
{"formula": "C4H10ClF2N", "space_group": "P2_1/c", "property": "Bader charges", "method": {"name": "r²SCAN+rVV10, with Bader's analysis of the density", "program": "our DFT code", "known_error": "In our tests on over 100 crystals, our DFT code's and VASP's mean charges of an element differed by 0.01 e in the median, and by about 0.3 e at most, in perchlorates, where our DFT code's match a calculation with all the electrons."}, "notes": ["Sites are numbered by element in the order of the structure's list, and are given only where an element's atoms differ by 0.05 e or more.", "A Bader charge is not an oxidation state: in a salt it's usually smaller, and in an alloy it also counts how the atoms share the space.", "Our own script averages the atoms' charges, and gives any maximum of the density on a bond between two like atoms of a non-metal or metalloid to those atoms.", "The remaining notes are on the crystal's structure and ground state.", "In a crystal of molecules, the gap in r²SCAN+rVV10 was typically 35 to 45% narrower than by G₀W₀ in our tests."], "structure": {"cell": {"a": 7.153, "b": 6.75, "c": 14.283, "beta": 115.79}, "sites": [["C", "4e", 0.0172, 0.2493, 0.4575], ["C", "4e", 0.2189, 0.1953, 0.4557], ["C", "4e", 0.4107, 0.2414, 0.2465], ["C", "4e", 0.4183, 0.1996, 0.3513], ["H", "4e", 0.0292, 0.2422, 0.5361], ["H", "4e", 0.0368, 0.6047, 0.5761], ["H", "4e", 0.0934, 0.1799, 0.2927], ["H", "4e", 0.1939, 0.0999, 0.8436], ["H", "4e", 0.2482, 0.0367, 0.4682], ["H", "4e", 0.3461, 0.2218, 0.0156], ["H", "4e", 0.3296, 0.1203, 0.7137], ["H", "4e", 0.4523, 0.0437, 0.3714], ["H", "4e", 0.4339, 0.7565, 0.7496], ["H", "4e", 0.4629, 0.709, 0.5894], ["N", "4e", 0.2173, 0.2539, 0.854], ["Cl", "4e", 0.2052, 0.7003, 0.3558], ["F", "4e", 0.1364, 0.612, 0.1032], ["F", "4e", 0.3001, 0.0884, 0.1772]], "relaxed_in": "r²SCAN+rVV10", "starting_structure": "a measured one from the Crystallography Open Database"}, "values": {"mean_charges_e": {"C": 0.38, "H": 0.17, "N": -1.12, "Cl": -0.77, "F": -0.69}, "charges_of_unlike_sites_e": {"C1": 0.49, "C2": 0.27, "C3": 0.49, "C4": 0.29, "H1": 0.11, "H2": 0.08, "H3": 0.48, "H4": 0.48, "H5": 0.1, "H6": 0.09, "H7": 0.08, "H8": 0.08, "H9": 0.12, "H10": 0.09}, "mean_basin_volumes_Å3": {"C": 7.7, "H": 5.0, "N": 10.4, "Cl": 35.2, "F": 14.4}}, "ground_state": {"method": "r²SCAN+rVV10", "program": "our DFT code", "energy_above_hull_meV_per_atom": 156, "magnetic_order": "none"}, "notes_on_the_results": {"notes": ["The remaining notes are on the crystal's structure and ground state.", "Its volume ends 7% smaller than in the measured structure from which it began. The calculation leaves out thermal and zero-point expansion."]}, "run_times": {"this_property": ["Our DFT code, r²SCAN+rVV10 single point with Bader charges (72 atoms, 64 k-points): 35 s on 16 vCPUs (Intel Xeon)."]}}